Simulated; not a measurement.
{"formula": "La2Ir4SnAs3", "space_group": "P-4m2", "property": "Bader charges", "method": {"name": "r²SCAN, with Bader's analysis of the density", "program": "our DFT code", "known_error": "In our tests on over 100 crystals, our DFT code's and VASP's mean charges of an element differed by 0.01 e in the median, and by about 0.3 e at most, in perchlorates, where our DFT code's match a calculation with all the electrons."}, "notes": ["Sites are numbered by element in the order of the structure's list, and are given only where an element's atoms differ by 0.05 e or more.", "A Bader charge is not an oxidation state: in a salt it's usually smaller, and in an alloy it also counts how the atoms share the space.", "Our own script averages the atoms' charges, and gives any maximum of the density on a bond between two like atoms of a non-metal or metalloid to those atoms.", "Electrons between the atoms, as in an electride, count as an atom's unless the density has a maximum there.", "The values leave out spin–orbit coupling."], "structure": {"cell": {"a": 4.257, "c": 10.682}, "sites": [["La", "2g", 0, 0.5, 0.2418], ["Ir", "1a", 0, 0, 0], ["Ir", "1b", 0.5, 0.5, 0], ["Ir", "2g", 0, 0.5, 0.6421], ["Sn", "1c", 0.5, 0.5, 0.5], ["As", "1d", 0, 0, 0.5], ["As", "2g", 0, 0.5, 0.8681]], "relaxed_in": "r²SCAN", "starting_structure": "a calculated one from the Alexandria database"}, "values": {"mean_charges_e": {"La": 1.61, "Ir": -0.87, "Sn": 0.67, "As": -0.13}, "charges_of_unlike_sites_e": {"Ir1": -0.6, "Ir2": -0.59, "Ir3": -1.15, "As1": -0.18, "As2": -0.11}, "mean_basin_volumes_Å3": {"La": 20.4, "Ir": 21.3, "Sn": 17.1, "As": 16.8}}, "ground_state": {"method": "r²SCAN", "program": "our DFT code", "energy_above_hull_meV_per_atom": 77, "magnetic_order": "none"}, "run_times": {"this_property": ["Our DFT code, r²SCAN single point with Bader charges (10 atoms, 432 k-points): 42 s on 4 vCPUs (AMD EPYC)."]}}